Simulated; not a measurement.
{"formula": "Nb2Si", "space_group": "P-62m", "property": "relaxed structure and formation energy", "method": {"name": "r²SCAN", "program": "dft", "known_error": "On alloys and other crystals with few anions or none in our tests, it missed measured formation enthalpies by 0.05 eV per atom and volumes by 1.5% on average. Its competing phases and elements may have used any of our builds. Put on one zero, their energies agreed within 0.13 meV per atom in nine of ten, but about one magnetic run in fifty ended in another state."}, "notes": ["A learned potential took the relaxation's first steps, and DFT finished it. No distortion of lower symmetry was looked for, except any that an order of spins or orbitals brings, so the crystal may be unstable against one.", "The hull is built from a list of measured and predicted phases of these elements, in the same method. Most of those were relaxed by a learned potential and then loosely by DFT, which in a few left the potential's cell as it was.", "In our tests the cohesive energies of 22 transition metals missed by 0.4 eV per atom on average, and a compound carries its elements' errors in proportion.", "The states at the Fermi level are averaged over about 0.1 eV.", "A label such as Nb1 counts that element's sites, in the structure's order.", "The formation energy is relative to bcc Nb and diamond Si."], "structure": {"cell": {"a": 7.068, "c": 3.424}, "sites": [["Nb", "3f", 0.4061, 0, 0], ["Nb", "3g", 0.7378, 0, 0.5], ["Si", "1a", 0, 0, 0], ["Si", "2d", "1/3", "2/3", 0.5]], "relaxed_in": "r²SCAN", "before_relaxation": {"source": "a calculated one from the Open Quantum Materials Database", "space_group": "P-62m", "cell": {"a": 7.1, "c": 3.422}, "sites": [["Nb", "3f", 0.4052, 0, 0], ["Nb", "3g", 0.7372, 0, 0.5], ["Si", "1a", 0, 0, 0], ["Si", "2d", "1/3", "2/3", 0.5]]}}, "values": {"formation_energy_eV_per_atom": -0.545, "energy_above_hull_meV_per_atom": 111, "cohesive_energy_eV_per_atom": 6.39, "band_gap_eV": 0.0, "states_at_fermi_level_per_eV_per_atom": 0.98, "unenhanced_sommerfeld_coefficient_mJ_per_K2_per_mol_of_atoms": 2.3, "density_g_per_cm3": 7.19, "volume_Å3_per_atom": 16.46, "magnetic_order": "none", "dimensions_of_bonding": 3, "is_polar": false, "nearest_neighbours_Å": {"Nb–Si": 2.52}, "neighbours": {"Nb1": "5 Si (4 at 2.74 and 1 at 2.87 Å) and 8 Nb (2 at 2.90, 4 at 3.05 and 2 at 3.42 Å)", "Nb2": "4 Si (2 at 2.52 and 2 at 2.64 Å) and 10 Nb at 2.90 to 3.42 Å", "Si1": "9 Nb (6 at 2.52 and 3 at 2.87 Å)", "Si2": "9 Nb (3 at 2.64 and 6 at 2.74 Å)"}, "shortest_distances_of_other_pairs_Å": {"Si–Si": 3.42}, "lowest_mixture_of_other_formulas": [{"formula": "Nb5Si3", "space_group": "I4/mcm", "share_of_atoms": 0.889, "formation_energy_eV_per_atom": -0.738, "structure_is_from": "the Materials Project"}, {"formula": "Nb", "share_of_atoms": 0.111}], "energy_above_that_mixture_meV_per_atom": 111}, "notes_on_the_results": {"notes": ["Another structure of this formula, one built by analogy with a form of Ta₂Si, in space group I4/mcm, lies 86 meV per atom below the crystal. That structure has a formation energy of −0.631 eV per atom and 16.3 Å³ per atom, and is listed with 6 atoms in its primitive cell. On its own mesh of k-points, that structure's gap is zero in r²SCAN.", "No lower state came from starting with parallel or opposed spins."]}, "run_times": {"relaxation_and_ground_state": ["The learned potential PET-MAD, first guess at the structure, which DFT may not use (9 atoms): 19 s on 4 vCPUs (AMD EPYC).", "r²SCAN single point, 12 runs: from 8 s (9 atoms, 250 k-points, light settings) to 60 s (18 atoms, 5×5×5 k-mesh, spin-polarised, light settings) on 4 vCPUs (AMD EPYC), summing to 4.0 min.", "r²SCAN single point, 5 runs (18 atoms, spin-polarised, light settings): from 9 s (5×5×5 k-mesh) to 22 s (180 k-points) on 16 vCPUs (AMD EPYC), summing to 81 s.", "r²SCAN relaxation (9 atoms, 297 k-points, 5 steps): 20 s on 4 vCPUs (AMD EPYC).", "r²SCAN single point with band energies (9 atoms, 432 k-points, bands at 158 k-points): 7 s on 16 vCPUs (AMD EPYC).", "Together these used 42 vCPU-minutes."]}}